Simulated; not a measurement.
{"formula": "MnCo3Ir12", "space_group": "P4/mmm", "property": "magnetic ground state among collinear orders", "method": {"name": "r²SCAN", "program": "dft", "known_error": "On metals of V to Ni other than oxides and halides in our tests, it told rightly whether a magnet has a net moment or is an antiferromagnet in 82 of 96, made strong magnets' net moments 14% too large on average, and gave moments to 13 of 22 that have no magnetic order. Its competing phases and elements may have used any of our builds. Put on one zero, their energies agreed within 0.13 meV per atom in nine of ten, but about one magnetic run in fifty ended in another state."}, "notes": ["The moments are spins alone, and a site's is that within a sphere whose radius is about 0.4 of its atom's shortest bond.", "A label such as Co1 counts that element's sites, in the structure's order.", "The values with spin–orbit coupling rest on a further run, with no atom moved and the spins started along c. All the others leave it out.", "The polarisation is averaged over about 0.1 eV.", "Moments that are too large can reverse the polarisation's sign, as they do in iron.", "r²SCAN puts the magnetic metals Cr, Fe and Co too low in energy beside many of their compounds, so one that has been made can seem unstable, most of all where that element is among its competing phases.", "In our tests r²SCAN made most magnetic metals' net moments too large, a few by over half. A weak moment can be several times too large, and even a large one may not be real."], "caution": "Some of these results are doubtful; see the notes after them.", "structure": {"cell": {"a": 3.793, "c": 15.159}, "sites": [["Mn", "1a", 0, 0, 0], ["Co", "1b", 0, 0, 0.5], ["Co", "2g", 0, 0, 0.2512], ["Ir", "1c", 0.5, 0.5, 0], ["Ir", "1d", 0.5, 0.5, 0.5], ["Ir", "2h", 0.5, 0.5, 0.2508], ["Ir", "4i", 0, 0.5, 0.1271], ["Ir", "4i", 0, 0.5, 0.3758]], "relaxed_in": "r²SCAN", "starting_structure": "a calculated one from the Alexandria database"}, "values": {"magnetic_order": "ferrimagnetic", "kind_of_order_is_decided_in_this_method": false, "net_moment_μB_per_formula_unit": 0.1, "magnetisation_T": 0.005, "site_moments_μB": {"Mn": 3.43, "Co1": 1.96, "Co2": -1.98, "Ir1": -0.19, "Ir2": 0.2, "Ir3": -0.25, "Ir4": -0.26}, "spin_polarisation_at_fermi_level_percent": 13, "with_spin_orbit": {"sizes_of_spin_moments_μB": {"Mn": 3.42, "Co": 1.92, "Ir": {"from": 0.02, "to": 0.25}}, "net_spin_moment_μB_per_formula_unit": 0.22}, "without_it_on_the_same_k_points": {"sizes_of_spin_moments_μB": {"Mn": 3.44, "Co": 1.96, "Ir": {"from": 0.01, "to": 0.27}}, "net_spin_moment_μB_per_formula_unit": 0.02}, "list_of_orders": [{"order": "spins opposed in all of the Mn–Mn pairs at 3.79 Å, none of the Co1–Co2 pairs at 3.79 Å and none of the Co2–Mn pairs at 3.81 Å", "energy_meV_per_magnetic_atom": -119}, {"order": "the ground state's order (spins opposed in none of the Mn–Mn pairs at 3.79 Å, all of the Co1–Co2 pairs at 3.79 Å and all of the Co2–Mn pairs at 3.81 Å)", "energy_meV_per_magnetic_atom": -117}, {"order": "Co opposed to Mn (spins opposed in none of the Mn–Mn pairs at 3.79 Å, none of the Co1–Co2 pairs at 3.79 Å and all of the Co2–Mn pairs at 3.81 Å)", "energy_meV_per_magnetic_atom": -105}, {"order": "parallel spins", "energy_meV_per_magnetic_atom": 0}]}, "ground_state": {"method": "r²SCAN", "program": "dft", "energy_above_hull_meV_per_atom": 42}, "notes_on_the_results": {"notes": ["Another order lies about as low in the rougher runs, and the net moment is small, so the kind of order isn't decided.", "By their coarse meshes of k-points, the list's energies can be several meV off.", "Spins are opposed in all of the Co1–Co2 pairs at 3.77 Å and in none of the Co1–Co1 pairs at 3.79 Å.", "This is the lowest state found from 14 collinear starts. The list's distances and energies, per Mn or Co atom, are from rougher runs with fewer k-points, on the structure relaxed from parallel spins. With the two compared states relaxed and with the full k-points, this state lies 110 meV per Mn or Co atom below parallel spins. The order that is lowest in the list ends 0.1 meV per Mn or Co atom above this one. The list leaves out further states, from −74 up."]}}